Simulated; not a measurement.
{"formula": "ZrSnS4", "space_group": "C2/m", "property": "Mössbauer parameters", "of": {"nucleus": "119Sn"}, "method": {"name": "r²SCAN+rVV10", "program": "dft", "known_error": "In our tests its isomer shifts missed 27 measured ones by 0.12 mm/s on average, and its splittings were typically a quarter off, and too large for tin(II)."}, "notes": ["The parameters are for atoms at rest. Velocities are for the γ ray of 23.87 keV. The splitting has the sign of eQVzz, for the excited level's tabulated quadrupole moment Q of −132 mb (Stone, IAEA, INDC(NDS)-0833, 2021).", "The isomer shift is against CaSnO₃ or SnO₂, from the density at the nucleus by a straight line that is fitted to the measured shifts of 27 sites. How well it ranks similar crystals hasn't been tested.", "Spin–orbit coupling is left out, which can move the gradients at and beside Sn. In our tests it moved some heavy elements' by next to nothing, and Bi's in Bi₂Se₃ by over half."], "caution": "The crystal's structure or ground state is in some doubt; see the notes after the results.", "values": {"sites": {"Sn": {"isomer_shift_mm_per_s": 1.08, "quadrupole_splitting_mm_per_s": -0.42, "Vzz_1e21_V_per_m2": 5.06, "asymmetry": 0.15, "Vzz_axis": "at 79° to its shortest bond (to S)"}}}, "structure": {"cell": {"a": 13.367, "b": 3.657, "c": 6.417, "beta": 117.48}, "sites": [["Zr", "2a", 0, 0, 0], ["Sn", "2d", 0, 0.5, 0.5], ["S", "4i", 0.123, 0, 0.4576], ["S", "4i", 0.3773, 0, 0.0445]], "relaxed_in": "r²SCAN+rVV10", "starting_structure": "a calculated one from the Alexandria database"}, "ground_state": {"method": "r²SCAN+rVV10", "program": "dft", "energy_above_hull_meV_per_atom": 67, "magnetic_order": "none"}, "notes_on_the_results": {"notes": ["By Löwdin's projections, Sn's valence shell holds 1.16 s and 1.98 p electrons, of which the p orbital along the axis of Vzz holds 0.65 electrons, and the two across it 0.66 each on average. These counts move charge from anions to cations, so they compare only between sites with like neighbours, and to about 0.03 electron. In our tests an imbalance of under 0.2 electron followed the gradient poorly. In a few test crystals an s electron was worth about +3.6 mm/s of shift, and a p electron −0.4.", "The remaining notes are on the crystal's structure and ground state.", "In r²SCAN+rVV10, a gap as narrow as this crystal's is often half the real one, or less."]}, "run_times": {"this_property": ["r²SCAN+rVV10 single point with electric field gradients (6 atoms, 288 k-points): 12 s on 4 vCPUs (AMD EPYC).", "r²SCAN+rVV10 single point (6 atoms, 288 k-points): 14 s on 4 vCPUs (AMD EPYC).", "Together these used 1.7 vCPU-minutes."]}}